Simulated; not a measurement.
{"formula": "ZrTiS6", "space_group": "Pm", "property": "one free layer's structure and bands, and the energy to peel it off the crystal", "method": {"name": "r²SCAN+rVV10, with HSE06 for the gap that is marked so", "program": "dft", "known_error": "In our tests its exfoliation energies lay within the wide scatter of measurements for three crystals and 35% under the one measurement for a fourth, the gaps of 11 monolayers were on average a fifth narrower than tunnelling spectra give on a substrate (which itself narrows them), and the ionisation energies of three dichalcogenides were within 0.15 eV of the usual values on a substrate, so that with the narrow gaps their affinities came out 0.4 to 0.6 eV too large, while wide-gap BN's ionisation energy was 1.5 eV too small. Those tests were all without HSE06."}, "notes": ["The layer is polar, so its ionisation energies and affinities are for its lower face and then its upper one, by the heights in its structure.", "The layer's values leave out spin–orbit coupling.", "The shortest contact between the crystal's layers is S–S.", "The layer was relaxed with about 14 Å of vacuum between its images, keeping its symmetry, and wasn't tested for distortions or unstable vibrations. Its cell is converged to about 0.3% by its stress, with any steps made between relaxations in fixed cells.", "The space group and the ground state are the bulk crystal's, as are the sizes of the errors in the later notes, though their warnings about the method hold for the layer too."], "caution": "Some of these results are doubtful; see the notes after them.", "values": {"exfoliation_energy_meV_per_Å2": 21.3, "exfoliation_energy_meV_per_atom": 48, "layer_band_gap_eV": 0.88, "layer_gap_is_direct": true, "layer_valence_top_at": "Γ", "layer_conduction_bottom_at": "Γ", "layer_band_gap_hse06_eV": 1.5, "layer_ionisation_energy_eV": [6.06, 5.83], "layer_electron_affinity_eV": [5.19, 4.96], "layer_step_in_vacuum_level_eV": 0.23, "layer_magnetic_order": "none", "layer_thickness_between_outermost_nuclei_Å": 5.79, "layer_strain_when_freed_percent": {"least": 0.0, "greatest": 0.2}, "layer_spacing_in_the_crystal_Å": 8.85, "shortest_contact_between_layers_Å": 3.62}, "structure": {"free_layer": {"layer_group_in_its_standard_setting": "pmm2", "cell": {"a": 3.522, "b": 5.089, "gamma": 90.0}, "columns": ["element", "x", "y", "height_Å"], "atoms": [["Zr", 0.0, 0.0, -1.296], ["Ti", 0.5, 0.5, 1.423], ["S", 0.5, 0.2037, -2.897], ["S", 0.5, 0.7963, -2.897], ["S", 0.0, 0.5, -0.338], ["S", 0.5, 0.0, 0.583], ["S", 0.0, 0.3003, 2.897], ["S", 0.0, 0.6997, 2.897]], "relaxed_in": "r²SCAN+rVV10"}, "bulk_crystal": {"cell": {"a": 5.079, "b": 3.523, "c": 8.921, "beta": 97.37}, "sites": [["Zr", "1a", 0, 0, 0], ["Ti", "1b", 0.4313, 0.5, 0.6927], ["S", "1a", 0.1923, 0, 0.528], ["S", "1a", 0.476, 0, 0.8923], ["S", "1a", 0.5917, 0, 0.5251], ["S", "1b", 0.248, 0.5, 0.1791], ["S", "1b", 0.8409, 0.5, 0.1833], ["S", "1b", 0.9517, 0.5, 0.7878]], "relaxed_in": "r²SCAN+rVV10", "starting_structure": "a calculated one from the Materials Project"}}, "ground_state": {"method": "r²SCAN+rVV10", "program": "dft", "energy_above_hull_meV_per_atom": 17, "magnetic_order": "none"}, "notes_on_the_results": {"notes": ["Where the edges lie is less sure than the gap, since other valleys may come close.", "In HSE06, by the DFT code, at the same positions and without spin–orbit coupling or a dipole correction, the layer's gap is 1.50 eV, direct or nearly so. The crystal's gap in HSE06 is 1.48 eV.", "The remaining notes are on the crystal's structure and ground state.", "At its size, the gap in r²SCAN+rVV10 is typically 20 to 40% too narrow, by our tests, and can be under half the real one."]}, "run_times": {"this_property": ["r²SCAN+rVV10 single point, 7 runs (8 atoms): from 9 s (54 k-points, cell with vacuum) to 17 s (270 k-points) on 4 vCPUs (AMD EPYC), summing to 94 s.", "r²SCAN+rVV10 single point (8 atoms, 270 k-points): 12 s on 16 vCPUs (AMD EPYC).", "r²SCAN+rVV10 relaxation in a fixed cell, 4 runs (8 atoms, 54 k-points, cell with vacuum): from 7 s (5 steps) to 10 s (4 steps) on 16 vCPUs (AMD EPYC), summing to 35 s.", "r²SCAN+rVV10 single point with band energies (8 atoms, 54 k-points, bands at 93 k-points, cell with vacuum): 11 s on 16 vCPUs (AMD EPYC).", "r²SCAN+rVV10 single point with band energies (8 atoms, 54 k-points, bands at 4 k-points, cell with vacuum): 9 s on 4 vCPUs (AMD EPYC).", "HSE06 single point with band energies, 2 runs (8 atoms): 25 s (50 k-points, bands at 1 k-point) and 25 s (108 k-points, bands at 9 k-points) on 16 vCPUs (AMD EPYC).", "Together these used 36 vCPU-minutes."]}}